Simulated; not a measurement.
{"formula": "Mg5PdSn", "space_group": "P4/mmm", "property": "optical response and colour of a metal", "method": {"name": "r²SCAN", "program": "dft", "known_error": "In our tests on 21 metals, its reflectance near 633 nm missed the measured one by 4 percentage points in the median, but by 19 to 28 in copper, TiN and AuAl₂, and in an earlier test by 38 in VN."}, "notes": ["The spectrum is that of independent particles, without local fields or spin–orbit coupling. The free electrons' damping isn't calculated, but taken as 0.1 eV. The transitions between bands are smeared by 0.1 eV, and their lifetimes, which would smooth peaks and dips, are left out.", "A reflectance is a flat surface's at normal incidence, and the colour is that of its mirror reflection in daylight. They and ε are means over polarisations. The film is free-standing and has that mean ε, and the sunlight is AM1.5G. The sphere is far smaller than the wavelength, and a value for a range is a mean over photon energy. The dip is the lowest clear local minimum from 390 to 750 nm, and its place is only rough.", "The lowest plasmon is taken as the first energy at which ε₁ rises through zero with an ε₂ under 2, or under 5 if that zero is sharp. The strongest peak of energy loss can lie far higher. Over 8 eV ε₁ often grazes zero, so the plasmon can be many eV wide, and another zero could have counted. Its energy hasn't been tested against measurement."], "values": {"unscreened_plasma_energy_of_free_electrons_eV": 5.26, "least_unscreened_plasma_energy_over_polarisations_eV": 5.11, "polarisation_of_plasmon_and_onset": "none, as they are those of the mean ε", "lowest_plasmon_eV": 12.3, "interband_onset_eV": null, "reflectance_percent": {"450 nm": 66, "550 nm": 54, "633 nm": 49, "650 nm": 50}, "permittivity_at_633_nm": {"ε1": -0.01, "ε2": 17}, "dip_in_reflectance": {"wavelength_nm": 630, "reflectance_percent": 49}, "interband_ε2": {"0.5 eV": 59, "0.75 eV": 41, "1 eV": 23, "1.25 eV": 20, "1.5 eV": 20, "2 eV": 18, "3 eV": 12, "5 eV": 3.6}, "plasmonic_quality_−ε1/ε2_at_633_nm": 0.0, "colour_CIELAB": {"L*": 79, "a*": 0, "b*": -9, "C*": 9}, "sunlight_absorbed_by_an_opaque_piece_percent": 37, "daylight_through_a_10_nm_film_percent": 22, "width_of_hyperbolic_range_eV": 0.0, "absorption_of_a_small_sphere_in_water_um2_per_um3": {"400 to 700 nm": 14, "700 to 1350 nm": 6.8}, "mean_interband_ε2_from_800_to_2500_nm": 30}, "structure": {"cell": {"a": 4.576, "c": 7.156}, "sites": [["Mg", "1a", 0, 0, 0], ["Mg", "4i", 0, 0.5, 0.2502], ["Pd", "1c", 0.5, 0.5, 0], ["Sn", "1b", 0, 0, 0.5]], "relaxed_in": "r²SCAN", "starting_structure": "a calculated one from the Alexandria database"}, "ground_state": {"method": "r²SCAN", "program": "dft", "energy_above_hull_meV_per_atom": 99, "magnetic_order": "none"}, "notes_on_the_results": {"notes": ["The free electrons' plasma energy is 5.26 eV (5.1 across c and 5.5 along c). The mean ε₁ first rises through zero at 1.96 eV, but with an ε₂ of 17 that is too damped to count as a plasmon. The lowest zero that is sharp, or has little loss, is the plasmon at 12.30 eV.", "Up to 8 eV, the mean ε₂ of the transitions between bands has local peaks of 59 at 0.5 eV and 21 at 2.5 eV. It is already over 1 at 0.3 eV, the lowest energy that is looked at, so no onset is given. A clear window, in which it stays under 1 just above the plasmon, is looked for only where the plasmon lies under 5 eV.", "At 633 nm, by axis, ε is 1.6 + 13i across c and −3.2 + 27i along c. Depending on the polarisation, it reflects 44% across c and 61% along c, a contrast of 17 points.", "Between 0.5 and 5 eV, a small sphere of it in water absorbs with its most prominent peak at 1.84 eV, where its cross-section for each volume is 13 μm² per μm³ and ε is −1.4 + 12i for the polarisation that absorbs most. By 5 eV that cross-section has risen further, to 134. The sphere's plasmon needs ε₁ near −3.5 and a small ε₂.", "From 1.90 eV to 2.51 eV, ε₁ is negative for one polarisation and positive for another. But to count as hyperbolic it has to be larger in size than ε₂ in both, and no such range is 0.05 eV wide. Within that stretch it comes nearest at 2.32 eV, where ε is 4.1 + 17i across c and −14 + 24i along c."]}, "run_times": {"this_property": ["r²SCAN single point with independent-particle optics (7 atoms, 384 k-points, 192-point k-mesh for the optics, 91 bands, k·p interpolation between the k-points): 30 s on 4 vCPUs (AMD EPYC)."]}}